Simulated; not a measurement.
{"series": "On surfaces of HfO₂ that end in a halide, Zn(C₂H₅)₂ hands one C₂H₅ to a metal atom, and leaves with one of the surface's halogen atoms", "what_changes": "the face or the site", "about": "These values are gathered from the members' own records, and the series may have further members that aren't given here. A pair of members is compared in the methods that have both. The methods disagree on it if two put it in opposite orders, each by more than any stated margin, and it's otherwise too close to tell if one is within that margin. Signs are counted likewise. A percentage is null where the mean size is within the margin. Agreement between methods doesn't show that they're right.", "quantities": [{"quantity": "the largest rise on the whole way from the reactants to the products, any desorption included, in eV", "methods_and_checks": ["A model of a step in thermal atomic layer etching. Materials and reagents are varied systematically, so this pair needn't be a known or workable etch. A star marks what is bound to the surface. Each gas is the one written molecule, though some would condense or form dimers, as those of Al and Ga do strongly. Plane-wave PAW DFT on slabs in the DFT code, with no zero-point terms. A learned potential proposed the structures, r²SCAN+rVV10 converged them, and any other method is a single point on those. This sort missed our check against the temperatures at which chlorosilanes begin to exchange Cl for F on fluoride powders, which tests only an order. Over 14 cases, the path's highest point over the free reagent in r²SCAN+rVV10 put 16 of 22 like pairs (73%) in the measured order, where the mark was 75% and chance gives 50%. No other reagent or sort of surface was tested. Si(CH₃)₄, which doesn't react, lay above SiCl₄ on 5 of the 5 fluorides that have both values, where the mark was 5 of 6. No single step's measured barrier was found. RPBE has no dispersion term, so can put a state that dispersion binds, as it does a large adsorbed molecule, far too high. The methods' agreement is therefore also counted without it. A search with twice the effort and another seed led DFT to a highest saddle or a product over 0.1 eV lower in 8 of 28 repeated cases (by up to 1.19 eV), and to another sort of outcome in 3. On bare oxides alone, it found a lower one in 4 of 7. "], "members": [{"member": "amorphous HfO₂ with 6.7 F per nm²", "note": "F* + Zn(C₂H₅)₂ → C₂H₅* + ZnF(C₂H₅). Zn goes to a terminal F of the same Hf atom. In r²SCAN+rVV10 this path's own products lie 1.1 eV above the saddle. No path was converged up to one of its minima, so a higher saddle may lie there. The whole face can rebuild to a lower form. Its starting surface lies 0.2 eV above its lowest form. Its own record lists a doubt. It counts from the gas bound at another site.", "r²SCAN+rVV10": 2.25, "HSE06-D3(BJ)": 2.25, "rev-vdW-DF2": 1.81, "RPBE": 1.54, "ωB97M-V": 2.18}, {"member": "chlorinated monoclinic HfO₂(-111), with 9.2 Cl per nm²", "note": "Cl* + Zn(C₂H₅)₂ → C₂H₅* + ZnCl(C₂H₅). Zn goes to a bridging Cl that isn't bonded to that Hf atom. In r²SCAN+rVV10 this path's own products lie 0.4 eV above the saddle. It's on the prepared surface, which can rebuild to a lower form. Its path ends far above the lowest product."}, {"member": "fluorinated monoclinic HfO₂(-111), with 18.3 F per nm²", "note": "F* + Zn(C₂H₅)₂ → C₂H₅* + ZnF(C₂H₅). Zn goes to a bridging F that isn't bonded to that Hf atom. The path starts after a move of one of the surface's F, whose barrier is unknown. In r²SCAN+rVV10 this path's own products lie 1.5 eV above the saddle. It's on the prepared surface, which can rebuild to a lower form. In r²SCAN+rVV10 it is the leaving molecule's desorption (with any later settling of the surface), after the exchange, from the most strongly bound state that a separate search found, into which no path was calculated. Along the path alone it's 1.73 eV. Its own record lists a doubt. ", "r²SCAN+rVV10": 2.15, "HSE06-D3(BJ)": 2.28, "rev-vdW-DF2": 1.97, "RPBE": 2.09, "ωB97M-V": 2.08}], "agreement": {"margin": 0.03, "all methods but RPBE": {"on_each_member's_sign": {"agree": 2, "disagree": 0}, "on_each_pair's_order": {"agree": 0, "disagree": 1}}, "all methods": {"on_each_member's_sign": {"agree": 2, "disagree": 0}, "on_each_pair's_order": {"agree": 0, "disagree": 1}}, "HSE06-D3(BJ) against r²SCAN+rVV10": {"on_each_member's_sign": {"agree": 2, "disagree": 0}, "on_each_pair's_order": {"agree": 0, "disagree": 0, "too_close_to_tell": 1}, "mean_difference": 0.065, "mean_absolute_difference_as_percent_of_the_mean_size": 3.0, "mean_absolute_difference_in_changes_between_members_as_percent_of_their_mean_size": 130.0}, "rev-vdW-DF2 against r²SCAN+rVV10": {"on_each_member's_sign": {"agree": 2, "disagree": 0}, "on_each_pair's_order": {"agree": 0, "disagree": 1}, "mean_difference": -0.31, "mean_absolute_difference_as_percent_of_the_mean_size": 14.1, "mean_absolute_difference_in_changes_between_members_as_percent_of_their_mean_size": 260.0}, "ωB97M-V against r²SCAN+rVV10": {"on_each_member's_sign": {"agree": 2, "disagree": 0}, "on_each_pair's_order": {"agree": 1, "disagree": 0}, "mean_difference": -0.07, "mean_absolute_difference_as_percent_of_the_mean_size": 3.2, "mean_absolute_difference_in_changes_between_members_as_percent_of_their_mean_size": 0.0}, "RPBE against r²SCAN+rVV10": {"on_each_member's_sign": {"agree": 2, "disagree": 0}, "on_each_pair's_order": {"agree": 0, "disagree": 1}, "mean_difference": -0.385, "mean_absolute_difference_as_percent_of_the_mean_size": 17.5, "mean_absolute_difference_in_changes_between_members_as_percent_of_their_mean_size": 650.0}}}, {"quantity": "the adsorption energy, in eV", "methods_and_checks": ["A model of a step in thermal atomic layer etching. Materials and reagents are varied systematically, so this pair needn't be a known or workable etch. A star marks what is bound to the surface. Each gas is the one written molecule, though some would condense or form dimers, as those of Al and Ga do strongly. Plane-wave PAW DFT on slabs in the DFT code, with no zero-point terms. A learned potential proposed the structures, r²SCAN+rVV10 converged them, and any other method is a single point on those. This sort missed our check against the temperatures at which chlorosilanes begin to exchange Cl for F on fluoride powders, which tests only an order. Over 14 cases, the path's highest point over the free reagent in r²SCAN+rVV10 put 16 of 22 like pairs (73%) in the measured order, where the mark was 75% and chance gives 50%. No other reagent or sort of surface was tested. Si(CH₃)₄, which doesn't react, lay above SiCl₄ on 5 of the 5 fluorides that have both values, where the mark was 5 of 6. No single step's measured barrier was found. RPBE has no dispersion term, so can put a state that dispersion binds, as it does a large adsorbed molecule, far too high. The methods' agreement is therefore also counted without it. A search with twice the effort and another seed led DFT to a highest saddle or a product over 0.1 eV lower in 8 of 28 repeated cases (by up to 1.19 eV), and to another sort of outcome in 3. On bare oxides alone, it found a lower one in 4 of 7. "], "members": [{"member": "amorphous HfO₂ with 6.7 F per nm²", "note": "F* + Zn(C₂H₅)₂ → C₂H₅* + ZnF(C₂H₅). The whole face can rebuild to a lower form. Its starting surface lies 0.2 eV above its lowest form. Its own record lists a doubt.", "r²SCAN+rVV10": -1.21, "HSE06-D3(BJ)": -1.27, "rev-vdW-DF2": -0.79, "RPBE": 0.5, "ωB97M-V": -1.15}, {"member": "chlorinated monoclinic HfO₂(-111), with 9.2 Cl per nm²", "note": "Cl* + Zn(C₂H₅)₂ → C₂H₅* + ZnCl(C₂H₅). It's on the prepared surface, which can rebuild to a lower form. Its own record lists a doubt.", "r²SCAN+rVV10": -0.55, "HSE06-D3(BJ)": -0.68, "rev-vdW-DF2": -0.46, "RPBE": 0.35, "ωB97M-V": -0.62}, {"member": "fluorinated monoclinic HfO₂(-111), with 18.3 F per nm²", "note": "F* + Zn(C₂H₅)₂ → C₂H₅* + ZnF(C₂H₅). It's on the prepared surface, which can rebuild to a lower form. Its own record lists a doubt.", "r²SCAN+rVV10": -0.66, "HSE06-D3(BJ)": -0.73, "rev-vdW-DF2": -0.43, "RPBE": 0.69, "ωB97M-V": -0.63}], "agreement": {"margin": 0.03, "all methods but RPBE": {"on_each_member's_sign": {"agree": 3, "disagree": 0}, "on_each_pair's_order": {"agree": 2, "disagree": 0, "too_close_to_tell": 1}}, "all methods": {"on_each_member's_sign": {"agree": 0, "disagree": 3}, "on_each_pair's_order": {"agree": 1, "disagree": 2}}, "HSE06-D3(BJ) against r²SCAN+rVV10": {"on_each_member's_sign": {"agree": 3, "disagree": 0}, "on_each_pair's_order": {"agree": 3, "disagree": 0}, "mean_difference": -0.0867, "mean_absolute_difference_as_percent_of_the_mean_size": 10.7, "mean_absolute_difference_in_changes_between_members_as_percent_of_their_mean_size": 10.6}, "rev-vdW-DF2 against r²SCAN+rVV10": {"on_each_member's_sign": {"agree": 3, "disagree": 0}, "on_each_pair's_order": {"agree": 2, "disagree": 0, "too_close_to_tell": 1}, "mean_difference": 0.247, "mean_absolute_difference_as_percent_of_the_mean_size": 30.6, "mean_absolute_difference_in_changes_between_members_as_percent_of_their_mean_size": 50.0}, "ωB97M-V against r²SCAN+rVV10": {"on_each_member's_sign": {"agree": 3, "disagree": 0}, "on_each_pair's_order": {"agree": 2, "disagree": 0, "too_close_to_tell": 1}, "mean_difference": 0.00667, "mean_absolute_difference_as_percent_of_the_mean_size": 6.6, "mean_absolute_difference_in_changes_between_members_as_percent_of_their_mean_size": 19.7}, "RPBE against r²SCAN+rVV10": {"on_each_member's_sign": {"agree": 0, "disagree": 3}, "on_each_pair's_order": {"agree": 1, "disagree": 2}, "mean_difference": 1.32, "mean_absolute_difference_as_percent_of_the_mean_size": 163.6, "mean_absolute_difference_in_changes_between_members_as_percent_of_their_mean_size": 122.7}}}, {"quantity": "the reaction energy, in eV", "methods_and_checks": ["A model of a step in thermal atomic layer etching. Materials and reagents are varied systematically, so this pair needn't be a known or workable etch. A star marks what is bound to the surface. Each gas is the one written molecule, though some would condense or form dimers, as those of Al and Ga do strongly. Plane-wave PAW DFT on slabs in the DFT code, with no zero-point terms. A learned potential proposed the structures, r²SCAN+rVV10 converged them, and any other method is a single point on those. This sort missed our check against the temperatures at which chlorosilanes begin to exchange Cl for F on fluoride powders, which tests only an order. Over 14 cases, the path's highest point over the free reagent in r²SCAN+rVV10 put 16 of 22 like pairs (73%) in the measured order, where the mark was 75% and chance gives 50%. No other reagent or sort of surface was tested. Si(CH₃)₄, which doesn't react, lay above SiCl₄ on 5 of the 5 fluorides that have both values, where the mark was 5 of 6. No single step's measured barrier was found. RPBE has no dispersion term, so can put a state that dispersion binds, as it does a large adsorbed molecule, far too high. The methods' agreement is therefore also counted without it. A search with twice the effort and another seed led DFT to a highest saddle or a product over 0.1 eV lower in 8 of 28 repeated cases (by up to 1.19 eV), and to another sort of outcome in 3. On bare oxides alone, it found a lower one in 4 of 7. "], "members": [{"member": "amorphous HfO₂ with 6.7 F per nm²", "note": "F* + Zn(C₂H₅)₂ → C₂H₅* + ZnF(C₂H₅). The whole face can rebuild to a lower form. The surfaces before and after are each in the lowest form that was found with the ligand on that atom, and not the path's own. Any moves count from a rebuilt surface, 0.21 eV below the prepared one in r²SCAN+rVV10, in which the Hf atom has 5 F and 1 O as neighbours. An O and an F beside that atom have traded sites. Its own record lists a doubt.", "r²SCAN+rVV10": 1.09, "rev-vdW-DF2": 1.08, "RPBE": 1.2, "HSE06-D3(BJ)": 1.04, "ωB97M-V": 1.07}, {"member": "chlorinated monoclinic HfO₂(-111), with 9.2 Cl per nm²", "note": "No reliable value was found."}, {"member": "fluorinated monoclinic HfO₂(-111), with 18.3 F per nm²", "note": "F* + Zn(C₂H₅)₂ → C₂H₅* + ZnF(C₂H₅). It's on the prepared surface, which can rebuild to a lower form. Its own record lists a doubt.", "r²SCAN+rVV10": 1.08, "HSE06-D3(BJ)": 0.95, "rev-vdW-DF2": 1.05, "RPBE": 1.3, "ωB97M-V": 1.05}], "agreement": {"margin": 0.03, "all methods but RPBE": {"on_each_member's_sign": {"agree": 2, "disagree": 0}, "on_each_pair's_order": {"agree": 0, "disagree": 0, "too_close_to_tell": 1}}, "all methods": {"on_each_member's_sign": {"agree": 2, "disagree": 0}, "on_each_pair's_order": {"agree": 0, "disagree": 1}}, "rev-vdW-DF2 against r²SCAN+rVV10": {"on_each_member's_sign": {"agree": 2, "disagree": 0}, "on_each_pair's_order": {"agree": 0, "disagree": 0, "too_close_to_tell": 1}, "mean_difference": -0.02, "mean_absolute_difference_as_percent_of_the_mean_size": 1.8, "mean_absolute_difference_in_changes_between_members_as_percent_of_their_mean_size": null}, "HSE06-D3(BJ) against r²SCAN+rVV10": {"on_each_member's_sign": {"agree": 2, "disagree": 0}, "on_each_pair's_order": {"agree": 0, "disagree": 0, "too_close_to_tell": 1}, "mean_difference": -0.09, "mean_absolute_difference_as_percent_of_the_mean_size": 8.3, "mean_absolute_difference_in_changes_between_members_as_percent_of_their_mean_size": null}, "ωB97M-V against r²SCAN+rVV10": {"on_each_member's_sign": {"agree": 2, "disagree": 0}, "on_each_pair's_order": {"agree": 0, "disagree": 0, "too_close_to_tell": 1}, "mean_difference": -0.025, "mean_absolute_difference_as_percent_of_the_mean_size": 2.3, "mean_absolute_difference_in_changes_between_members_as_percent_of_their_mean_size": null}, "RPBE against r²SCAN+rVV10": {"on_each_member's_sign": {"agree": 2, "disagree": 0}, "on_each_pair's_order": {"agree": 0, "disagree": 0, "too_close_to_tell": 1}, "mean_difference": 0.165, "mean_absolute_difference_as_percent_of_the_mean_size": 15.2, "mean_absolute_difference_in_changes_between_members_as_percent_of_their_mean_size": null}}}]}